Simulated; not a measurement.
{"title": "Cl* + H* → HCl(g), at neighbouring atoms of two dimers in one row (Si–Cl and Si–H) on Si(001)-2×1, with one Ga atom just under the site", "sort": "recombinative desorption", "process": "epitaxy on Si from the vapour, or its doping, pretreatment or contamination", "equation": "Cl* + H* → HCl(g)", "surface": "Si(001)-2×1, with one Ga atom just under the site: rows of dimers, eight to a cell. It is clean but for the reacting site. The site is neighbouring atoms of two dimers in one row (Si and Si), of which the first bears Cl and the second H. In the equation, * marks a group on the surface.", "series": [{"series": "recombinative desorption, as a guest atom changes (reaction: Cl* + H* → HCl(g); crystal: Si; face: (001)-2×1; cover of the other sites: none; at neighbouring atoms of two dimers in one row (Si–Cl and Si–H))", "what_changes": "a guest atom", "here": "with one Ga atom just under the site"}, {"series": "recombinative desorption, as the reaction changes (crystal: Si; face: (001)-2×1; cover of the other sites: none; site: neighbouring atoms of two dimers in one row; a guest atom: with one Ga atom just under the site)", "what_changes": "the reaction", "here": "Cl* + H* → HCl(g), at neighbouring atoms of two dimers in one row (Si–Cl and Si–H)"}, {"series": "recombinative desorption, as the site changes (reaction: Cl* + H* → HCl(g); crystal: Si; face: (001)-2×1; cover of the other sites: none; a guest atom: with one Ga atom just under the site)", "what_changes": "the site", "here": "at neighbouring atoms of two dimers in one row (Si–Cl and Si–H)"}, {"series": "recombinative desorption, as the cover of the other sites changes (reaction: Cl* + H* → HCl(g); crystal: Si; face: (001)-2×1; a guest atom: with one Ga atom just under the site; at neighbouring atoms of two dimers in one row (Si–Cl and Si–H))", "what_changes": "the cover of the other sites", "here": "none"}], "method": {"slab": "The slab has 7 atomic layers, and was built at the bulk's r²SCAN+rVV10 lattice constants. Its lowest two layers are held, as is the underside's ending of H. The top's reconstruction and cover were chosen, and weren't tested against others. For this record DFT relaxed all but the 64 held atoms of the slab's 146 (GaSi₁₁₁H₃₃Cl), in a periodic cell of 15.37 by 15.37 Å at 90° (2.36 nm²) that is 25 Å high.", "dft": "Plane-wave PAW DFT in our DFT code, with a cutoff of 510 eV (around which the plane waves fade out), the single k-point (0.25, 0.25), Gaussian smearing of 0.02 eV and a dipole correction. Each gas is one molecule in a box, at the same cutoff. Structures were converged on r²SCAN+rVV10's own forces, to 0.03 eV/Å unless a doubt says otherwise, by our optimiser, in which a learned potential only chooses the next point. Each energy is then a single point with a search for lower electronic states, magnetic ones included. The values in HSE06-D3(BJ), rev-vdW-DF2 and RPBE are such single points on r²SCAN+rVV10's structures, and not those methods' own minima or saddles. RPBE has no dispersion term, so can put a state that dispersion binds, as it does a large adsorbed molecule, far too high.", "search": "Paths were searched with the potential PET-MAD (PET-MAD-S 1.6, learned from r²SCAN without spin), with D3(BJ) added. From 1 choice of reacting atoms it relaxed 240 poses with the bonds half made, tried to climb from 1 of them to saddles, and drove the bonds from 30 other starts, and found 26 paths, repeats included. One of the lowest paths was then tried in DFT. A path, or another reaction altogether, may exist.", "zero_point_terms": "They are harmonic, from the vibrations of 9 atoms at and around the reacting bonds, with all the others held. Each is for r²SCAN+rVV10's own states, and needn't suit a method whose value is between others.", "warnings": "The optimiser's points go through the program's interface for dynamics, which can warn of a trajectory's energy whenever the search jumps to an unrelated structure. A real change of electronic state at a given structure shows against its single point, and is then listed as a doubt."}, "known_errors": ["This sort of step missed our check against measurements. Against 6 measured barriers to the desorption of H₂ from Si, Ge and diamond, and of HCl and HBr from Ge, with zero-point terms added and the lowest of our mechanisms for each, r²SCAN+rVV10 was off by 0.33 eV on average (15% of their mean size), and too high in 4. On the same structures the error was 0.34 eV (15%) in HSE06-D3(BJ), 0.43 eV (19%) in rev-vdW-DF2, 0.49 eV (21%) in RPBE. Of 8 differences over 0.3 eV between those cases, r²SCAN+rVV10 had the right sign in 8, and was off by 0.63 eV (39%) on average. Most of the references rest on desorption peaks with an assumed prefactor, and are uncertain by about 15%. The largest misses, on diamond, are each for one mechanism. ", "In 94 random steps of this kind, a second search with two to four times the tries found a path more than 0.1 eV lower, or one with no barrier, in 6, where barriers averaged 1.0 eV. Six slower ones hadn't ended, and neither search can find a mechanism that wasn't among its routes.", "On our structures, mostly of non-metals, VASP's single points repeated 133 of r²SCAN+rVV10's barriers to 0.008 eV on average (1% of their mean size), and 159 reaction energies to 0.012 eV (1%). A finer k-mesh moved such values by under 0.01 eV on average (under 1%), and by 0.17 eV at most.", "Energies are electronic ones, extrapolated to no smearing, with no zero-point, thermal or entropy terms and no spin–orbit coupling. They hold for this slab and coverage, and the slab's size wasn't varied for this case."], "reacting_bonds": {"where_the_product's_search_began": "the two groups join and leave", "bonds_to_form": ["Cl146–H145"], "bonds_to_break": ["Si15–H145"], "bonds_free_to_break_or_stay": ["Si11–Cl146"]}, "outcome": "No path for this step was found, so the barrier is unknown. One search ended thus: “The path has a hump, at which no saddle was found.” The product is the lowest that a separate search with the potential found, relaxed by DFT.", "values": [{"quantity": "barrier", "definition": "No path was found.", "eV": null}, {"quantity": "reaction energy", "definition": "The energy of the products apart less that of the surface before the step. It's negative where the step releases energy. The surface after is the lowest of 4 relaxed forms.", "eV": {"r²SCAN+rVV10": 2.76, "HSE06-D3(BJ)": 2.64, "rev-vdW-DF2": 2.35, "RPBE": 2.05}, "agreement": "The slab's 3 methods with dispersion agree on the sign, and span 0.41 eV, or 15% of r²SCAN+rVV10's value. RPBE, without dispersion, has the same sign as r²SCAN+rVV10.", "zero_point_term_to_add_eV": {"r²SCAN+rVV10": -0.08}}], "notes": ["HSE06-D3(BJ)'s values are less sure, since the program warned of the surface before the step and the surface after the step (dispersion reference change)."], "states": {"about": "All of these are r²SCAN+rVV10's, unless a key names another method. An atom's number is its place in the cell, and a bonded neighbour is any atom within about 1.3 times the sum of the covalent radii, which at a saddle can be a mere contact. Energies count from the surface before the step, with any arriving gas far away. Stiff vibrations are the harmonic ones above 1300 cm⁻¹, of the atoms around the reacting bonds alone. Bader's charges are left out where their basins were doubtful, and on a slab with covalent bonds between like atoms, where their signs can mislead. Löwdin's are on another scale, and are too positive by the electrons that their orbitals miss, as their mean shows. Atoms' moments are Hirshfeld's. A slab's gap and edges are those of the whole thin slab at its k-points, surface states and underside included, so they aren't the material's own. Those points omit Γ, so they can overstate even the slab's gap, and serve only to compare states. Where a molecule has no bound empty level, its LUMO is a state of its box. The dipole is the whole cell's, and is positive where its positive end is on top.", "in_order": [{"state": "the surface before the step", "is": "a minimum", "energy_eV": 0.0, "lengths_Å": {"Cl146–H145": 3.64, "Si15–H145": 1.49, "Si11–Cl146": 2.08}, "stiff_vibrations_per_cm": [2175], "bonded_neighbours_Å": {"Si11": "Cl146 2.08, Si27 2.34, Si12 2.39, Ga23 2.36", "Si15": "H145 1.49, Si27 2.34, Si31 2.35, Si16 2.40", "H145": "Si15 1.49", "Cl146": "Si11 2.08"}, "loewdin_charges_e": {"Si11": 0.38, "Si15": 0.17, "H145": -0.03, "Cl146": -0.24, "mean of all atoms": 0.04}, "moments_muB": {"cell": 1.0, "Si16": 0.56, "Si12": -0.49, "Si8": 0.46}, "gap_eV": {"r²SCAN+rVV10": 0.65, "HSE06-D3(BJ)": 0.98}, "band_edges_from_the_vacuum_eV": {"r²SCAN+rVV10": {"highest_filled": -5.34, "lowest_empty": -4.68}, "HSE06-D3(BJ)": {"highest_filled": -5.5, "lowest_empty": -4.52}}, "dipole_e_Å": -0.28}, {"state": "the surface after the step", "is": "a minimum", "bonded_neighbours_Å": {"Si11": "Si27 2.34, Si12 2.35, Ga23 2.34", "Si15": "Si16 2.34, Si31 2.37, Si27 2.38"}, "loewdin_charges_e": {"Si11": 0.22, "Si15": -0.12, "mean of all atoms": 0.04}, "moments_muB": {"cell": 1.0, "Si7": 0.42, "Si12": 0.11}, "gap_eV": {"r²SCAN+rVV10": 0.49, "HSE06-D3(BJ)": 0.76}, "band_edges_from_the_vacuum_eV": {"r²SCAN+rVV10": {"highest_filled": -5.2, "lowest_empty": -4.71}, "HSE06-D3(BJ)": {"highest_filled": -5.33, "lowest_empty": -4.56}}, "dipole_e_Å": -0.21}, {"state": "the leaving gas", "is": "a molecule of HCl", "lengths_Å": {"Cl146–H145": 1.28}, "stiff_vibrations_per_cm": [2975], "bonded_neighbours_Å": {"H145": "Cl146 1.28", "Cl146": "H145 1.28"}, "loewdin_charges_e": {"H145": 0.28, "Cl146": -0.19, "mean of all atoms": 0.05}, "homo_lumo_gap_eV": {"r²SCAN+rVV10": 7.77, "HSE06-D3(BJ)": 8.29}}]}, "structures": {"about": "Positions in Å of the reacting groups and the atoms that hold them, with the vacuum along +z. The slab is periodic in its plane, so two bonded atoms may be printed a cell apart. The minima and saddles are r²SCAN+rVV10's.", "the surface before the step": "Si11 8.44 7.85 15.07; Si12 10.82 7.73 14.93; Si15 8.37 11.63 15.00; Si16 10.77 11.55 14.95; Ga23 7.56 5.95 13.97; Si27 7.79 9.70 13.80; Si31 7.81 13.57 13.80; H145 7.87 11.59 16.40; Cl146 7.84 8.01 17.06", "the surface after the step": "Si11 8.68 7.66 14.61; Si12 10.93 7.75 15.25; Si15 8.34 11.48 15.27; Si16 10.56 11.55 14.53; Ga23 7.58 5.70 13.96; Si27 7.84 9.68 13.78; Si31 7.79 13.27 13.82"}, "run_times": ["relaxations with the learned potential PET-MAD and D3(BJ) (146 atoms): 90 s on 8 vCPUs (AMD EPYC).", "r²SCAN+rVV10 relaxation in our DFT code, with the learned potential PET-MAD choosing the steps, 8 runs (144 to 146 atoms): 393 to 1,392 s each on 16 vCPUs (AMD EPYC, Intel Xeon).", "r²SCAN+rVV10 single point in our DFT code, with a search for lower electronic states, 7 runs (144 to 146 atoms): 333 to 432 s each on 16 vCPUs (AMD EPYC, Intel Xeon).", "search for the step's paths with the learned potential PET-MAD and D3(BJ), 2 runs (146 atoms): 1,499 to 5,173 s each on 16 vCPUs (AMD EPYC).", "r²SCAN+rVV10 search for saddles and their ends in our DFT code, with the learned potential PET-MAD choosing the steps, 2 runs (146 atoms): 5,922 to 8,987 s each on 16 vCPUs (AMD EPYC).", "search for the lowest product with the learned potential PET-MAD and D3(BJ) (146 atoms): 158 s on 16 vCPUs (Intel Xeon).", "r²SCAN+rVV10 relaxation of a molecule in our DFT code, with the learned potential PET-MAD choosing the steps (2 atoms): 25 s on 8 vCPUs (Intel Xeon).", "r²SCAN+rVV10 single point of a molecule in our DFT code, with a search for lower electronic states (2 atoms): 22 s on 8 vCPUs (Intel Xeon).", "rev-vdW-DF2 single point of a molecule in our DFT code, with a search for lower electronic states (2 atoms): 14 s on 8 vCPUs (AMD EPYC).", "RPBE single point of a molecule in our DFT code, with a search for lower electronic states (2 atoms): 12 s on 8 vCPUs (Intel Xeon).", "HSE06-D3(BJ) single point of a molecule in our DFT code, with a search for lower electronic states (2 atoms): 23 s on 8 vCPUs (Intel Xeon).", "rev-vdW-DF2 single point in our DFT code, with a search for lower electronic states, 2 runs (144 to 146 atoms): 145 to 282 s each on 16 vCPUs (AMD EPYC, Intel Xeon).", "RPBE single point in our DFT code, with a search for lower electronic states, 2 runs (144 to 146 atoms): 95 to 248 s each on 16 vCPUs (AMD EPYC).", "HSE06-D3(BJ) single point in our DFT code, with a search for lower electronic states, 2 runs (144 to 146 atoms): 24 s each on one H200.", "r²SCAN+rVV10 force constants by finite differences in our DFT code, 2 runs (144 to 146 atoms): 2,218 to 2,602 s each on 16 vCPUs (AMD EPYC, Intel Xeon).", "r²SCAN+rVV10 force constants by finite differences in our DFT code (2 atoms): 40 s on 8 vCPUs (Intel Xeon)."]}